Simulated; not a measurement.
{"formula": "Ni5PdTe12", "space_group": "C2/m", "property": "relaxed structure and formation energy", "method": {"name": "r²SCAN+rVV10", "program": "dft", "known_error": "On layered crystals in our tests, it missed measured formation enthalpies by 0.08 eV per atom and volumes by 1.9% on average. Its competing phases and elements may have used any of our builds. Put on one zero, their energies agreed within 0.13 meV per atom in nine of ten, but about one magnetic run in fifty ended in another state."}, "notes": ["A learned potential took the relaxation's first steps, and DFT finished it. No distortion of lower symmetry was looked for, except any that an order of spins or orbitals brings, so the crystal may be unstable against one.", "The values with spin–orbit coupling rest on a further run, with no atom moved. All the others leave it out.", "The hull is built from a list of measured and predicted phases of these elements, in the same method. Most of those were relaxed by a learned potential and then loosely by DFT, which in a few left the potential's cell as it was.", "In our tests the cohesive energies of 22 transition metals missed by 0.4 eV per atom on average, and a compound carries its elements' errors in proportion.", "The states at the Fermi level are averaged over about 0.1 eV.", "A label such as Ni1 counts that element's sites, in the structure's order.", "Our list of phases has no other structure of this formula, so none was compared."], "structure": {"cell": {"a": 6.66, "b": 11.55, "c": 11.295, "beta": 101.09}, "sites": [["Ni", "2a", 0, 0, 0], ["Ni", "4g", 0, 0.3329, 0], ["Ni", "4h", 0, 0.1669, 0.5], ["Pd", "2d", 0, 0.5, 0.5], ["Te", "4i", 0.1122, 0, 0.379], ["Te", "4i", 0.2954, 0, 0.8832], ["Te", "8j", 0.1342, 0.326, 0.3786], ["Te", "8j", 0.2054, 0.1665, 0.1187]], "relaxed_in": "r²SCAN+rVV10", "before_relaxation": {"source": "a calculated one from the Alexandria database", "space_group": "C2/m", "cell": {"a": 6.754, "b": 11.711, "c": 11.239, "beta": 101.73}, "sites": [["Ni", "2a", 0, 0, 0], ["Ni", "4g", 0, 0.3329, 0], ["Ni", "4h", 0, 0.1668, 0.5], ["Pd", "2d", 0, 0.5, 0.5], ["Te", "4i", 0.1102, 0, 0.3783], ["Te", "4i", 0.2937, 0, 0.8831], ["Te", "8j", 0.1322, 0.3256, 0.3779], ["Te", "8j", 0.2065, 0.1668, 0.1194]]}}, "values": {"formation_energy_eV_per_atom": -0.249, "energy_above_hull_meV_per_atom": 13, "cohesive_energy_eV_per_atom": 3.53, "band_gap_eV": 0.0, "states_at_fermi_level_per_eV_per_atom": 0.46, "unenhanced_sommerfeld_coefficient_mJ_per_K2_per_mol_of_atoms": 1.08, "density_g_per_cm3": 7.52, "volume_Å3_per_atom": 23.68, "magnetic_order": "none", "formation_energy_with_spin_orbit_eV_per_atom": -0.25, "band_gap_with_spin_orbit_eV": 0.0, "states_at_fermi_level_with_spin_orbit_per_eV_per_atom": 0.46, "dimensions_of_bonding": 2, "is_polar": false, "nearest_neighbours_Å": {"Ni–Te": 2.56, "Pd–Te": 2.68}, "neighbours": {"Ni1, Ni2 and Ni3": "6 Te at 2.56 to 2.58 Å [NiTe₆ octahedron, angles 82 to 97°]", "Pd": "6 Te at 2.68 Å [PdTe₆ octahedron, angles 83 to 97°]", "Te1 and Te3": "2 Ni at 2.56 Å and 1 Pd at 2.68 Å", "Te2 and Te4": "3 Ni at 2.57 to 2.58 Å"}, "shortest_distances_of_other_pairs_Å": {"Ni–Ni": 3.84, "Ni–Pd": 3.85}, "lowest_mixture_of_other_formulas": [{"formula": "NiTe2", "space_group": "P-3m1", "share_of_atoms": 0.833, "formation_energy_eV_per_atom": -0.245, "structure_is_from": "the Materials Project"}, {"formula": "PdTe2", "space_group": "P-3m1", "share_of_atoms": 0.167, "formation_energy_eV_per_atom": -0.349, "structure_is_from": "the Materials Project"}], "energy_above_that_mixture_meV_per_atom": 13}, "notes_on_the_results": {"notes": ["Through their 6 Te, Ni1 and Ni2 each share edges with 6 Ni. Through its 6 Te, Ni3 shares edges with 3 Ni and 3 Pd. Through its 6 Te, Pd shares edges with 6 Ni.", "The strongest bonds, judged by their lengths, form layers, and the shortest contact between those is Te–Te at 3.57 Å.", "The formation energy is relative to ferromagnetic fcc Ni, fcc Pd (ferromagnetic in r²SCAN+rVV10, unlike the real metal; the moments lower that metal by about 10 meV per Pd atom) and trigonal Te.", "The relaxed crystal is itself among the listed phases, one from Alexandria.", "No lower state came from starting with parallel or opposed spins."]}, "run_times": {"relaxation_and_ground_state": ["The learned potential PET-OMat, first guess at the structure, which DFT may not use (18 atoms): 16 s on 4 vCPUs (AMD EPYC).", "r²SCAN+rVV10 single point, 11 runs: from 14 s (18 atoms, 24 k-points, spin-polarised) to 1.8 min (36 atoms, 48 k-points, spin-polarised, light settings) on 16 vCPUs, summing to 8.2 min.", "r²SCAN+rVV10 relaxation, 2 runs (18 atoms): 26 s (96 k-points, 6 steps) and 45 s (245 k-points, 5 steps) on 16 vCPUs (AMD EPYC).", "r²SCAN+rVV10 single point with band energies (18 atoms, 120 k-points, bands at 159 k-points): 47 s on 16 vCPUs (Intel Xeon).", "r²SCAN+rVV10 single point with density of states (18 atoms, 54 k-points, 432-point k-mesh for the density of states): 42 s on 16 vCPUs (Intel Xeon).", "r²SCAN+rVV10+SOC single point with density of states (18 atoms, 54 k-points, 432-point k-mesh for the density of states): 2.4 min on 16 vCPUs (Intel Xeon).", "Together these used 3.6 vCPU-hours."]}}